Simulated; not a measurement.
{"formula": "CeSeF", "space_group": "P4/nmm", "property": "magnetic ground state among collinear orders", "method": {"name": "r²SCAN", "program": "dft", "known_error": "On compounds of Ce, Yb and the actinides in our tests, it told rightly whether a magnet has a net moment or is an antiferromagnet in 29 of 41, and gave moments to 30 of 43 that have no magnetic order. Its competing phases and elements may have used any of our builds. Put on one zero, their energies agreed within 0.13 meV per atom in nine of ten, but about one magnetic run in fifty ended in another state."}, "notes": ["The moments are spins alone, and a site's is that within a sphere whose radius is about 0.4 of its atom's shortest bond.", "r²SCAN leaves the 4f electron of trivalent Ce at the Fermi level, which can make an insulator a metal. A partly filled 4f shell has several states in r²SCAN, and a calculation can end in one that is up to 0.1 eV per atom above the lowest.", "Beside the open 4f shell of trivalent Ce, Eu or Yb, the gap in r²SCAN usually opens at the 4f levels, and was 4 to 8 times too narrow in our tests on five oxides.", "The moment on Ce is the spin alone, without the orbital moment, which opposes the spin and is usually larger."], "caution": "Some of these results are doubtful; see the notes after them.", "values": {"magnetic_order": "antiferromagnetic", "kind_of_order_is_decided_in_this_method": false, "net_moment_μB_per_formula_unit": 0.0, "site_moments_μB": {"Ce": [0.97, -0.97]}, "list_of_orders_from_another_structure_or_filling": [{"order": "spins opposed in all of the Ce–Ce pairs at 4.11 Å, half at 4.26 Å, half at 4.95 Å, none at 5.81 Å and none at 7.12 Å", "energy_meV_per_magnetic_atom": -221}, {"order": "spins opposed in all of the Ce–Ce pairs at 4.11 Å, half at 4.26 Å, half at 4.95 Å, none at 5.81 Å and all at 7.12 Å", "energy_meV_per_magnetic_atom": -221}, {"order": "spins opposed in half of the Ce–Ce pairs at 4.11 Å, half at 4.26 Å, half at 4.95 Å, all at 5.81 Å and all at 7.12 Å", "energy_meV_per_magnetic_atom": -196}, {"order": "spins opposed in half of the Ce–Ce pairs at 4.11 Å, half at 4.26 Å, half at 4.95 Å, all at 5.81 Å and none at 7.12 Å", "energy_meV_per_magnetic_atom": -87}, {"order": "parallel spins", "energy_meV_per_magnetic_atom": 0}, {"order": "the ground state's order (spins opposed in none of the Ce–Ce pairs at 4.11 Å, all at 4.26 Å, all at 4.95 Å, none at 5.81 Å and none at 7.12 Å)", "energy_meV_per_magnetic_atom": 67}]}, "structure": {"origin_choice": 2, "cell": {"a": 4.097, "c": 7.17}, "sites": [["Ce", "2c", 0.25, 0.25, 0.2183], ["Se", "2c", 0.25, 0.25, 0.6498], ["F", "2a", 0.75, 0.25, 0]], "relaxed_in": "r²SCAN", "starting_structure": "a calculated one, made by putting other elements into a structure from the Materials Project or the Crystallography Open Database and relaxing it with the learned potential PET-OMat"}, "ground_state": {"method": "r²SCAN", "program": "dft", "energy_above_hull_meV_per_atom": 0}, "notes_on_the_results": {"notes": ["By their coarse meshes of k-points, the list's energies can be several meV off.", "The magnetic order is undecided, since the lowest states are too close to rank with confidence. One of them has a net moment of 1.0 μB per formula unit, and the values are for another. Spins are parallel out to 4.10 Å, and opposed in all of the Ce–Ce pairs at 4.27 Å and in all at 4.97 Å. The spins form alternating (001) layers, 3.1 to 4.0 Å apart. The pairs that Se bridges at over 140° are Ce–Se–Ce at 5.79 Å (144°), all parallel.", "This is the lowest state found from 13 collinear starts. The list's distances and energies, per Ce, are from rougher runs with fewer k-points, on the structure to which parallel spins first relaxed. With the two compared states relaxed and with the full k-points, this state lies 0.1 meV per Ce below parallel spins. The order that is lowest in the list ends 0.6 meV per Ce above this one. The gap depends on the order: in r²SCAN and on the same k-points, another state, with a net moment of 1.0 μB per formula unit, has a gap that is 0.13 eV narrower. The list leaves out further states, from −43 up. In the list, the states at 0 and +67 are metals.", "Parallel spins gain 268 meV per Ce on leaving the crystal's symmetry, under which the electrons share a degenerate level's orbitals equally. That comes from filling some of those orbitals rather than others, together with the distortion, and mostly from the filling if the atoms hardly move. The comparison of the orders allows for it.", "Spin–orbit coupling, which the search of orders leaves out, splits an f shell's levels by itself, so the real crystal may gain nothing by distorting.", "A distortion to a lower symmetry strains the crystal by up to 0.3%, which is averaged out in the structure that is given.", "The list is from before parallel spins gained 268 meV per Ce, so its differences hold much of that gain, and aren't couplings of the spins."]}}